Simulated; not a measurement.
{"conductor": "NbSi2 (C40)", "space_group": "P6_222 (180)", "shape": "a free-standing (10-11) film with both faces ending in Si that, as cut, lies 0.67 Å above the next layer, of Si", "atoms_in_the_bare_cut's_repeat": "Nb9Si20", "nominal_thickness_nm_at_r²SCAN's_lattice": 1.13, "series": ["The (10-11) films of NbSi2 (C40) with both faces ending in Si that, as cut, lies 0.67 Å above the next layer, of Si", "Conductors' bare films of about 1.15 nm in thickness"], "about": "The ballistic conductance counts the channels that are open along the current, with the atoms at rest. It's the most that this perfect periodic structure could pass, with ideal contacts, and isn't a resistivity: a real line conducts far less once it's longer than a mean free path, and roughness can scatter its surface's states most.", "method": "Plane-wave PAW DFT in VASP, in r²SCAN, PBEsol, RPBE and PBEsol+SOC, at 450 eV, with the datasets Si and Nb_pv, about 15 Å of vacuum and no dipole correction. The structure is r²SCAN's, and in PBEsol and RPBE it's scaled evenly to that method's own bulk volume, without being relaxed again. PBEsol+SOC adds spin–orbit coupling to PBEsol's converged potential, without further self-consistency. The self-consistent run, which gives the work function, has a Gaussian smearing of 0.06 eV, and k-points that span 60 Å or more. In its fixed potential we took the bands and their slopes at 60 k-points in r²SCAN. Our own script then continued each level linearly across its cell of that mesh, found the chemical potential at 300 K, and averaged the number of open channels over the electrons' energies. The bulk's values are calculated likewise, along the same direction. The nominal thickness is that of a layer that holds the conductor's atoms at the bulk's mean volume for an atom. The excess energy is at 0 K, over as much of the bulk crystal as its atoms make, with the rest as diamond Si. That is a lower bound, as the conductor may form a richer compound before it can stand beside that element. 1 fΩ m² is 10⁻¹⁵ Ω m², and one quantum is 77.5 µS.", "structure_found_by": "It's a flat cut through the crystal. It keeps r²SCAN's bulk lattice along its plane, in the shortest repeat. PBEsol relaxed all its atoms, both as cut and from a shaken start with no symmetry. The shaken one ended no lower, to within 9 meV, so r²SCAN then relaxed the other. Longer repeats and other packings weren't searched, so it needn't be the lowest form, and a real film might reconstruct or break up. r²SCAN's relaxation has 0.1 eV of smearing, and k-points that span 40 Å or more. With those it also tried a start with parallel moments and one with mixed signs. No moment of 0.1 μB stayed that lowers the cell by 3 meV, so the final runs start with no spin.", "tests": "Our sums gave free electrons' exact conductance within 1% in one, two and three dimensions, but they can miscount at a node or a small gap, usually upwards, unless the mesh there is very fine. Several metals' bulk conductances are within about 1% of those that a second code, our DFT code, gave by another method, and CoSi's and CuAl2's within 3%. A finer mesh moved most tested bulks' by at most about 1%. In seven films, of Cu, Ru, Mo, NiAl, MoP, CoSi and NbAs, a cutoff of 600 eV, 5 Å more vacuum, denser k-points or a finer mesh for the bands moved r²SCAN's conductance by at most 1.1%, its excess energy by 0.4% and its work function by 0.03 eV (0.7%). ", "lab_check": "The conductance hasn't been checked against measurements. The work functions missed our check, on 24 clean faces of ten elements, in films of 1.5 nm or more, against Derry, Kern and Worth's recommended values (as arXiv:1902.07811 quotes them). On average r²SCAN's were 0.28 eV (5.9%) off, PBEsol's 0.20 eV (4.2%) and RPBE's 0.41 eV (8.7%), mostly too low, where our mark was 5%. Their changes between faces were 38 to 43% off, against a mark of 35%, though about 89% had the right sign.", "doubts": ["Some of these results are doubtful; see the notes after them."], "results": {"r²SCAN": {"ballistic_conductance_along": {"[1-210]": {"in_quanta_of_2e2_over_h_per_nm_of_width": 2.21, "per_area_of_the_cross_section_per_fOhm_m2": 0.151, "the_bulk's_per_fOhm_m2": 0.358, "over_the_bulk's": 0.422, "quanta_with_the_chemical_potential_shifted_by_eV": {"-0.2": 2.18, "-0.1": 2.0, "+0.1": 2.78, "+0.2": 2.75}}, "[11-2-3]": {"in_quanta_of_2e2_over_h_per_nm_of_width": 3.37, "per_area_of_the_cross_section_per_fOhm_m2": 0.23, "the_bulk's_per_fOhm_m2": 0.368, "over_the_bulk's": 0.626, "quanta_with_the_chemical_potential_shifted_by_eV": {"-0.2": 2.7, "-0.1": 3.01, "+0.1": 3.74, "+0.2": 3.17}}}, "density_of_states_at_the_chemical_potential_per_eV_and_atom_of_the_conductor": 0.319, "the_bulk's_density_of_states": 0.327, "work_function_eV": 5.01, "excess_energy_eV_per_atom": 0.333, "excess_energy_per_nominal_surface_J_m2": 2.07}, "PBEsol": {"lengths_scaled_by": 0.9958, "ballistic_conductance_along": {"[1-210]": {"in_quanta_of_2e2_over_h_per_nm_of_width": 2.35, "per_area_of_the_cross_section_per_fOhm_m2": 0.161, "the_bulk's_per_fOhm_m2": 0.36, "over_the_bulk's": 0.448, "quanta_with_the_chemical_potential_shifted_by_eV": {"-0.2": 2.34, "-0.1": 2.14, "+0.1": 2.77, "+0.2": 2.79}}, "[11-2-3]": {"in_quanta_of_2e2_over_h_per_nm_of_width": 3.67, "per_area_of_the_cross_section_per_fOhm_m2": 0.252, "the_bulk's_per_fOhm_m2": 0.377, "over_the_bulk's": 0.668, "quanta_with_the_chemical_potential_shifted_by_eV": {"-0.2": 3.08, "-0.1": 3.21, "+0.1": 3.92, "+0.2": 3.35}}}, "density_of_states_at_the_chemical_potential_per_eV_and_atom_of_the_conductor": 0.345, "the_bulk's_density_of_states": 0.353, "work_function_eV": 4.95, "excess_energy_eV_per_atom": 0.356, "excess_energy_per_nominal_surface_J_m2": 2.22}, "RPBE": {"lengths_scaled_by": 1.0076, "ballistic_conductance_along": {"[1-210]": {"in_quanta_of_2e2_over_h_per_nm_of_width": 2.25, "per_area_of_the_cross_section_per_fOhm_m2": 0.153, "the_bulk's_per_fOhm_m2": 0.354, "over_the_bulk's": 0.432, "quanta_with_the_chemical_potential_shifted_by_eV": {"-0.2": 2.36, "-0.1": 2.06, "+0.1": 2.75, "+0.2": 2.78}}, "[11-2-3]": {"in_quanta_of_2e2_over_h_per_nm_of_width": 3.5, "per_area_of_the_cross_section_per_fOhm_m2": 0.238, "the_bulk's_per_fOhm_m2": 0.367, "over_the_bulk's": 0.647, "quanta_with_the_chemical_potential_shifted_by_eV": {"-0.2": 3.0, "-0.1": 2.98, "+0.1": 3.65, "+0.2": 3.16}}}, "density_of_states_at_the_chemical_potential_per_eV_and_atom_of_the_conductor": 0.354, "the_bulk's_density_of_states": 0.365, "work_function_eV": 4.83, "excess_energy_eV_per_atom": 0.296, "excess_energy_per_nominal_surface_J_m2": 1.81}, "PBEsol+SOC": {"lengths_scaled_by": 0.9958, "ballistic_conductance_along": {"[1-210]": {"in_quanta_of_2e2_over_h_per_nm_of_width": 2.32, "per_area_of_the_cross_section_per_fOhm_m2": 0.159, "the_bulk's_per_fOhm_m2": 0.36, "over_the_bulk's": 0.442, "quanta_with_the_chemical_potential_shifted_by_eV": {"-0.2": 2.32, "-0.1": 2.1, "+0.1": 2.77, "+0.2": 2.78}}, "[11-2-3]": {"in_quanta_of_2e2_over_h_per_nm_of_width": 3.63, "per_area_of_the_cross_section_per_fOhm_m2": 0.249, "the_bulk's_per_fOhm_m2": 0.377, "over_the_bulk's": 0.66, "quanta_with_the_chemical_potential_shifted_by_eV": {"-0.2": 3.04, "-0.1": 3.12, "+0.1": 3.88, "+0.2": 3.34}}}, "density_of_states_at_the_chemical_potential_per_eV_and_atom_of_the_conductor": 0.347, "the_bulk's_density_of_states": 0.354}}, "agreement_on_the_conductance_per_area": {"[1-210]": {"range_across_methods_as_percent_of_their_mean": 7, "it_is": "below the bulk's in every method"}, "[11-2-3]": {"range_across_methods_as_percent_of_their_mean": 9, "it_is": "below the bulk's in every method"}}, "inside_the_film": {"about": "In r²SCAN. The shares of the conductance along [1-210] weigh each state by its projections on the atoms' spheres, which favour d orbitals.", "layers": 29, "spacings_of_the_top_layers_in_the_bulk_and_here_A": [[0.06, -0.44], [0.616, 1.086], [0.497, 0.436]], "percent_of_the_conductance_by_layer_from_the_top": [["Si", 1.0], ["Si", 2.1], ["Si", 1.0], ["Si", 0.7], ["Nb", 8.4], ["Nb", 13.5], ["Nb", 7.3], ["Si", 0.7], ["Si", 0.7], ["Si", 0.8], ["Si", 0.6], ["Si", 0.5], ["Si", 0.8], ["Nb", 8.4], ["Nb", 6.9], ["Nb", 8.4], ["Si", 0.8], ["Si", 0.5], ["Si", 0.6], ["Si", 0.8], ["Si", 0.7], ["Si", 0.7], ["Nb", 7.3], ["Nb", 13.5], ["Nb", 8.4], ["Si", 0.7], ["Si", 1.0], ["Si", 2.1], ["Si", 1.0]]}, "structure_in_r²SCAN": {"repeat_A": [[4.8062, 0.0, 0.0], [2.4031, 7.7937, 0.0]], "currents'_directions": {"[1-210]": [1.0, 0.0, 0.0], "[11-2-3]": [0.295, -0.956, 0.0]}, "atoms_A": [["Si", 1.389, 6.305, 7.619], ["Si", 0.407, 8.331, 7.179], ["Si", 2.403, 3.891, 8.266], ["Si", 3.54, 8.708, 8.702], ["Nb", 3.736, 6.103, 8.729], ["Nb", 0.03, 3.155, 9.329], ["Nb", 1.266, 7.97, 9.862], ["Si", 1.304, 5.346, 9.909], ["Si", 4.84, 10.203, 10.328], ["Si", 3.603, 4.659, 11.006], ["Si", 3.599, 7.226, 11.058], ["Si", 2.453, 9.42, 11.682], ["Si", 1.325, 6.523, 12.179], ["Nb", 1.261, 3.885, 12.201], ["Nb", 4.855, 8.722, 12.8], ["Nb", 3.664, 5.766, 13.399], ["Si", -1.079, 3.128, 13.421], ["Si", 2.453, 8.024, 13.918], ["Si", 3.599, 10.218, 14.542], ["Si", 1.199, 4.991, 14.594], ["Si", 4.84, 7.241, 15.272], ["Si", 3.707, 4.304, 15.691], ["Nb", 1.266, 9.475, 15.738], ["Nb", 2.433, 6.495, 16.271], ["Nb", 1.333, 3.548, 16.871], ["Si", 3.54, 8.736, 16.898], ["Si", -0.001, 5.76, 17.334], ["Si", 0.407, 9.113, 18.421], ["Si", -1.014, 3.345, 17.981]]}, "notes_on_the_results": {"doubts": ["An atom moved by 1.4 Å from the ideal cut, so this has partly rebuilt itself, and may no longer have the named faces or the crystal's packing."]}, "run_times": ["r²SCAN relaxation of a bulk crystal, in VASP, 4 runs (2 to 9 atoms): 14 to 308 s each on 16 vCPUs (AMD EPYC, Intel Xeon).", "r²SCAN bands of a bulk crystal, in VASP (9 atoms): 323 s on 32 vCPUs (AMD EPYC).", "PBEsol relaxation of a bulk crystal, in VASP, 4 runs (2 to 9 atoms): 5 to 167 s each on 16 vCPUs (AMD EPYC, Intel Xeon).", "PBEsol bands of a bulk crystal, in VASP (9 atoms): 148 s on 32 vCPUs (AMD EPYC).", "RPBE relaxation of a bulk crystal, in VASP, 4 runs (2 to 9 atoms): 10 to 211 s each on 16 vCPUs (AMD EPYC, Intel Xeon).", "RPBE bands of a bulk crystal, in VASP (9 atoms): 191 s on 32 vCPUs (Intel Xeon).", "PBEsol bands with spin–orbit coupling of a bulk crystal, in VASP (9 atoms): 907 s on 32 vCPUs (AMD EPYC).", "PBEsol relaxation of a film, in VASP, 2 runs (29 atoms): 632 to 1,108 s each on 32 vCPUs (AMD EPYC, Intel Xeon).", "r²SCAN relaxation of a film, in VASP, which ended unfinished (29 atoms): 14,151 s on 32 vCPUs (AMD EPYC).", "r²SCAN relaxation of a film, in VASP (29 atoms): 7,294 s on 32 vCPUs (AMD EPYC).", "r²SCAN single point of a film, in VASP, 2 runs (29 atoms): 1,195 to 5,043 s each on 32 vCPUs (Intel Xeon).", "r²SCAN bands of a film, in VASP (29 atoms): 3,008 s on 32 vCPUs (Intel Xeon).", "r²SCAN single point of a bulk crystal, in VASP, 2 runs (2 to 9 atoms): 27 to 1,085 s each on 16 vCPUs (AMD EPYC).", "PBEsol bands of a film, in VASP (29 atoms): 1,530 s on 32 vCPUs (AMD EPYC).", "PBEsol single point of a bulk crystal, in VASP, 2 runs (2 to 9 atoms): 9 to 873 s each on 16 vCPUs (Intel Xeon).", "RPBE bands of a film, in VASP (29 atoms): 1,770 s on 32 vCPUs (Intel Xeon).", "RPBE single point of a bulk crystal, in VASP, 2 runs (2 to 9 atoms): 9 to 511 s each on 16 vCPUs (AMD EPYC).", "PBEsol bands with spin–orbit coupling of a film, in VASP (29 atoms): 4,951 s on 32 vCPUs (AMD EPYC)."]}